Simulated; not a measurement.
{"formula": "C30H32N6O2", "space_group": "P-1", "property": "effective masses", "method": {"name": "r²SCAN+rVV10 without spin–orbit coupling or phonons, as the bare bands' conductivity masses, averaged over each edge's carriers at 300 K", "program": "The DFT code and BoltzTraP2 26.3.1"}, "notes": ["A carrier's mass is the harmonic mean over directions.", "The distance to the next band is the least at one k-point, among the states within 0.1 eV of the edge.", "Values are capped at 50 mₑ. A heavier mass is only rough, and the interpolation's noise can make it far too light.", "Coordinates of k are in the reciprocal axes of the conventional cell.", "The remaining notes are on the crystal's structure and ground state.", "In a crystal of molecules, the gap in r²SCAN+rVV10 was typically 35 to 45% narrower than by G₀W₀ in our tests."], "values": {"electron_mass_mₑ": 4.8, "electron_masses_by_direction_mₑ": {"at 2° from b": 1.7, "at 7° from the normal to the bc plane": 23, "normal to the ab plane": "over 50"}, "electron_density_of_states_mass_mₑ": 6.3, "effective_density_of_conduction_states_at_300_K_per_cm3": 3.9e+20, "conduction_bottom_at": "zone-boundary point k = (0, 0.5, −0.5)", "distance_to_the_next_conduction_band_eV": 0.3, "hole_mass_mₑ": 3.6, "hole_masses_by_direction_mₑ": {"at 12° from b": 1.6, "at 5° from a": 6.2, "at 3° from the normal to the ab plane": 20}, "hole_density_of_states_mass_mₑ": 3.4, "effective_density_of_valence_states_at_300_K_per_cm3": 1.6e+20, "valence_top_at": "zone-boundary point k = (0.5, −0.5, 0)", "distance_to_the_next_valence_band_eV": 0.09}, "structure": {"cell": {"a": 5.918, "b": 7.623, "c": 14.193, "alpha": 101.85, "beta": 94.11, "gamma": 97.67}, "sites": [["C", "2i", 0.0235, 0.2005, 0.4471], ["C", "2i", 0.0677, 0.2505, 0.8088], ["C", "2i", 0.0814, 0.4023, 0.7683], ["C", "2i", 0.1078, 0.5698, 0.2876], ["C", "2i", 0.1329, 0.8752, 0.2057], ["C", "2i", 0.152, 0.0262, 0.1567], ["C", "2i", 0.186, 0.8194, 0.6254], ["C", "2i", 0.2969, 0.533, 0.0397], ["C", "2i", 0.3071, 0.696, 0.3063], ["C", "2i", 0.3193, 0.8488, 0.2662], ["C", "2i", 0.3305, 1.004, 0.6372], ["C", "2i", 0.33, 0.6686, 0.5966], ["C", "2i", 0.3442, 0.1248, 0.1324], ["C", "2i", 0.3824, 0.3724, 0.0414], ["C", "2i", 0.4157, 0.6618, 0.9982], ["H", "2i", 0.027, 0.8048, 0.4807], ["H", "2i", 0.1273, 0.0935, 0.4252], ["H", "2i", 0.1316, 0.3307, 0.4529], ["H", "2i", 0.1022, 0.4487, 0.3167], ["H", "2i", 0.1288, 0.8146, 0.6968], ["H", "2i", 0.1403, 0.5572, 0.0714], ["H", "2i", 0.2126, 0.2284, 0.8537], ["H", "2i", 0.2369, 0.5005, 0.7824], ["H", "2i", 0.2255, 0.1127, 0.65], ["H", "2i", 0.2319, 0.536, 0.5949], ["H", "2i", 0.3508, 0.7875, 0.9974], ["H", "2i", 0.3847, 0.6677, 0.5244], ["H", "2i", 0.4208, 0.0131, 0.573], ["H", "2i", 0.454, 0.674, 0.35], ["H", "2i", 0.483, 0.6875, 0.6477], ["H", "2i", 0.5251, 0.1204, 0.1448], ["O", "2i", 0.4942, 0.022, 0.719], ["N", "2i", 0.0363, 0.912, 0.8789], ["N", "2i", 0.0294, 0.2173, 0.0774], ["N", "2i", 0.2603, 0.2405, 0.0834]], "relaxed_in": "r²SCAN+rVV10", "starting_structure": "a measured one from the Crystallography Open Database"}, "ground_state": {"method": "r²SCAN+rVV10", "program": "dft", "energy_above_hull_meV_per_atom": 207, "magnetic_order": "none"}, "notes_on_the_results": {"notes": ["Electrons, whose edge lies at the zone-boundary point k = (0, 0.5, −0.5): 1.72 mₑ at 2° from b, 23.4 at 7° from the normal to the bc plane and 890 normal to the ab plane, with a harmonic mean of 4.80. Their density-of-states mass, with all bands and valleys, is 6.27 mₑ. At the edge's own wavevector, the next band lies 0.56 eV higher. Among the states within 0.1 eV of the edge, that vertical distance falls to about 0.30 eV.", "The remaining notes are on the crystal's structure and ground state.", "Its volume ends 7% smaller than in the measured structure from which it began. The calculation leaves out thermal and zero-point expansion."], "on_the_method": {"known_error": "We have no test on crystals of molecules or on bands as narrow as its electrons' and holes', whose masses depend strongly on the functional, and whose real carriers often hop as small polarons."}}, "run_times": {"this_property": ["r²SCAN+rVV10 single point with band energies, 4 runs (70 atoms, 24 k-points): from 22 s (bands at 53 k-points) to 78 s (bands at 290 k-points) on 16 vCPUs, summing to 3.6 min.", "BoltzTraP2, band interpolation and Boltzmann transport (70 atoms, 4 bands, 303 irreducible k-points): 3 s on 4 vCPUs (AMD EPYC).", "Together these used 58 vCPU-minutes."]}}